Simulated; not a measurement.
{"formula": "ScMgIn", "space_group": "P6_3/mmc", "property": "Bader charges", "method": {"name": "r²SCAN, with Bader's analysis of the density", "program": "our DFT code", "known_error": "In our tests on over 100 crystals, our DFT code's and VASP's mean charges of an element differed by 0.01 e in the median, and by about 0.3 e at most, in perchlorates, where our DFT code's match a calculation with all the electrons."}, "notes": ["A Bader charge is not an oxidation state: in a salt it's usually smaller, and in an alloy it also counts how the atoms share the space.", "Our own script averages the atoms' charges, and gives any maximum of the density on a bond between two like atoms of a non-metal or metalloid to those atoms.", "Electrons between the atoms, as in an electride, count as an atom's unless the density has a maximum there."], "structure": {"cell": {"a": 5, "c": 6.114}, "sites": [["Sc", "2c", "1/3", "2/3", 0.25], ["Mg", "2a", 0, 0, 0], ["In", "2d", "1/3", "2/3", 0.75]], "relaxed_in": "r²SCAN", "starting_structure": "a calculated one from the Open Quantum Materials Database"}, "values": {"mean_charges_e": {"Sc": 1.32, "Mg": 1.4, "In": -2.71}, "mean_basin_volumes_Å3": {"Sc": 13.8, "Mg": 8.1, "In": 44.3}}, "ground_state": {"method": "r²SCAN", "program": "our DFT code", "energy_above_hull_meV_per_atom": 0, "magnetic_order": "none"}, "run_times": {"this_property": ["Our DFT code, r²SCAN single point with Bader charges (6 atoms, 800 k-points): 11 s on 4 vCPUs (AMD EPYC)."]}}